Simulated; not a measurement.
{"formula": "La2MnFeO6", "space_group": "C2/m", "property": "altermagnetism and spin splitting", "method": {"name": "r²SCAN+U (U = 1.7 eV on Mn and 2.5 eV on Fe)", "program": "dft", "known_error": "Its classing of a given order agreed with a second analysis for all 137 antiferromagnets in our tests, so it is as sure as the calculated order and structure."}, "notes": ["These values belong to the calculated collinear order, which may well not be the real one, and another order would have others.", "In the calculated order, spins are parallel out to 3.89 Å, and opposed in all of the Fe–Mn pairs at 4.05 Å and in none of the Fe–Fe pairs at 5.46 Å. The real crystal's pattern can be another.", "The remaining notes are on the crystal's structure and ground state.", "In our tests on oxides, the gap in r²SCAN with a U missed measured ones by 0.5 eV on average, and was about as often too wide as too narrow.", "r²SCAN+U can choose the wrong magnetic order, or give one to a crystal that really has none.", "With a U, an order of the d orbitals can distort a crystal far more than it really does."], "structure": {"cell": {"a": 9.722, "b": 5.462, "c": 5.528, "beta": 123.5}, "sites": [["La", "4i", 0.2524, 0, 0.7612], ["Mn", "2a", 0, 0, 0], ["Fe", "2d", 0, 0.5, 0.5], ["O", "4i", 0.2619, 0, 0.346], ["O", "8j", 0.0465, 0.2461, 0.8026]], "relaxed_in": "r²SCAN+U (U = 1.7 eV on Mn and 2.5 eV on Fe)", "starting_structure": "a calculated one from the Open Quantum Materials Database"}, "values": {"is_altermagnet": false, "largest_spin_moment_within_a_sphere_μB": 3.92}, "ground_state": {"method": "r²SCAN+U", "program": "dft", "energy_above_hull_meV_per_atom": 21, "magnetic_order": "antiferromagnetic"}, "notes_on_the_results": {"notes": ["It isn't an altermagnet, since a translation takes one spin's atoms to the other's, which makes the two spins' bands the same at every k-point. None of the orders that were searched is one.", "The remaining notes are on the crystal's structure and ground state.", "The crystal's relaxation began in space group R-3 with 10 atoms in the primitive cell, and didn't keep that symmetry."]}}